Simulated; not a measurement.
{"series": "Capture at the levels of W_Zr in monoclinic ZrO₂", "what_changes": "the charge", "about": "These values are gathered from the members' own records, and the series may have further members that aren't given here. A pair of members is compared in the methods that have both. The methods disagree on it if two put it in opposite orders, each by more than any stated margin, and it's otherwise too close to tell if one is within that margin. Signs are counted likewise. A percentage is null where the mean size is within the margin. Agreement between methods doesn't show that they're right.", "quantities": [{"quantity": "the level above the valence band, in eV", "methods_and_checks": ["DFT, in supercells of 120 to 224 sites, with the screened hybrid HSE06, r²SCAN with 1/ε∞ of exact exchange (DD-r²SCAN), the middle-range hybrid HISS and plain r²SCAN. Each has its own band edges and its own curves, along the line between the two charges' minima. A small v is a vacancy. HSE06's levels passed their lab check, missing 55 measured ones, mostly in Si, Ge and GaN, by 0.13 eV on average (10% of the gap), while HISS's and r²SCAN's failed it. HSE06's differences within a host missed by 0.14 eV, nearly their own mean size, its only three in oxides were about 0.4 eV too shallow, and no gate oxide or silicon nitride was checked."], "members": [{"member": "(+2/+1)", "HSE06": 2.96, "DD-r²SCAN": 3.23, "HISS": 3.28, "r²SCAN": 2.37}, {"member": "(+1/0)", "HSE06": 3.54, "DD-r²SCAN": 3.79, "HISS": 3.95, "r²SCAN": 2.87}, {"member": "(0/-1)", "HSE06": 4.82, "DD-r²SCAN": 5.15, "HISS": 5.39, "r²SCAN": 4.14}], "agreement": {"margin": 0.03, "all methods": {"on_each_member's_sign": {"agree": 3, "disagree": 0}, "on_each_pair's_order": {"agree": 3, "disagree": 0}}, "DD-r²SCAN against HSE06": {"on_each_member's_sign": {"agree": 3, "disagree": 0}, "on_each_pair's_order": {"agree": 3, "disagree": 0}, "mean_difference": 0.283, "mean_absolute_difference_as_percent_of_the_mean_size": 7.5, "mean_absolute_difference_in_changes_between_members_as_percent_of_their_mean_size": 4.3}, "HISS against HSE06": {"on_each_member's_sign": {"agree": 3, "disagree": 0}, "on_each_pair's_order": {"agree": 3, "disagree": 0}, "mean_difference": 0.433, "mean_absolute_difference_as_percent_of_the_mean_size": 11.5, "mean_absolute_difference_in_changes_between_members_as_percent_of_their_mean_size": 13.4}, "r²SCAN against HSE06": {"on_each_member's_sign": {"agree": 3, "disagree": 0}, "on_each_pair's_order": {"agree": 3, "disagree": 0}, "mean_difference": -0.647, "mean_absolute_difference_as_percent_of_the_mean_size": 17.1, "mean_absolute_difference_in_changes_between_members_as_percent_of_their_mean_size": 4.8}}}, {"quantity": "the mean of the two charges' relaxation energies, in eV", "methods_and_checks": ["DFT, in supercells of 120 to 224 sites, with the screened hybrid HSE06, r²SCAN with 1/ε∞ of exact exchange (DD-r²SCAN), the middle-range hybrid HISS and plain r²SCAN. Each has its own band edges and its own curves, along the line between the two charges' minima. A small v is a vacancy. These missed their lab check: 20 in HSE06, mostly in GaN, were too large by 0.17 eV on average (53% of their mean), as an offset and not a factor, though changes within a host were good to 28%."], "members": [{"member": "(+2/+1)", "DD-r²SCAN": 0.94, "r²SCAN": 0.81}, {"member": "(+1/0)", "HSE06": 0.97, "HISS": 1.06, "r²SCAN": 0.85}, {"member": "(0/-1)", "note": "HSE06's, DD-r²SCAN's, HISS's and r²SCAN's rest on an extended curve.", "HSE06": 1.28, "DD-r²SCAN": 1.35, "HISS": 1.44, "r²SCAN": 1.08}]}, {"quantity": "the classical barrier to capturing an electron, in eV, where the level is in the gap and the curves give one under 2.5", "methods_and_checks": ["DFT, in supercells of 120 to 224 sites, with the screened hybrid HSE06, r²SCAN with 1/ε∞ of exact exchange (DD-r²SCAN), the middle-range hybrid HISS and plain r²SCAN. Each has its own band edges and its own curves, along the line between the two charges' minima. A small v is a vacancy. These missed their lab check: half of 16 in HSE06 were 0.12 to 2.3 eV where the measured activation energy is under 0.09, so a high one doesn't show that the real capture is slow."], "members": [{"member": "(+2/+1)", "note": "r²SCAN's rests on an extended curve."}, {"member": "(+1/0)", "note": "DD-r²SCAN's, HISS's and r²SCAN's rest on an extended curve.", "r²SCAN": 0.06}, {"member": "(0/-1)", "note": "DD-r²SCAN's, HISS's and r²SCAN's rest on an extended curve.", "DD-r²SCAN": 0.05}]}, {"quantity": "the classical barrier to capturing a hole, in eV, where the level is in the gap and the curves give one under 2.5", "methods_and_checks": ["DFT, in supercells of 120 to 224 sites, with the screened hybrid HSE06, r²SCAN with 1/ε∞ of exact exchange (DD-r²SCAN), the middle-range hybrid HISS and plain r²SCAN. Each has its own band edges and its own curves, along the line between the two charges' minima. A small v is a vacancy. These missed their lab check: half of 16 in HSE06 were 0.12 to 2.3 eV where the measured activation energy is under 0.09, so a high one doesn't show that the real capture is slow."], "members": [{"member": "(+2/+1)"}, {"member": "(+1/0)", "note": "HSE06's, DD-r²SCAN's, HISS's and r²SCAN's rest on an extended curve."}, {"member": "(0/-1)", "note": "HSE06's is over 2.5."}]}]}